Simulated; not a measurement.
{"formula": "YPt2Si2", "space_group": "P4/nmm", "property": "electric field gradients and quadrupole couplings", "method": {"name": "r²SCAN", "program": "dft", "known_error": "In our tests on 74 crystals, 83 quadrupole couplings of various elements lay typically 10% from the measured ones, and within 25% four times in five, though small ones can be far off."}, "notes": ["The gradients are for atoms at rest. Vzz is the tensor's principal value of largest size. A site's number counts its element's sites in the structure's order.", "Spin–orbit coupling is left out, which can move the gradients at and beside Pt. In our tests it moved some heavy elements' by next to nothing, and Bi's in Bi₂Se₃ by over half."], "caution": "Some of these results are doubtful; see the notes after them.", "values": {"sites": {"Y": {"Vzz_1e21_V_per_m2": 2.59, "asymmetry": 0.0}, "Pt1": {"Vzz_1e21_V_per_m2": null}, "Pt2": {"Vzz_1e21_V_per_m2": null}, "Si1": {"Vzz_1e21_V_per_m2": -2.23, "asymmetry": 0.0, "Vzz_axis": "along c"}, "Si2": {"Vzz_1e21_V_per_m2": -0.74, "asymmetry": 0.0, "Vzz_axis": "along c (towards a neighbouring Pt)"}}}, "structure": {"origin_choice": 2, "cell": {"a": 4.171, "c": 9.857}, "sites": [["Y", "2c", 0.25, 0.25, 0.253], ["Pt", "2a", 0.75, 0.25, 0], ["Pt", "2c", 0.25, 0.25, 0.6243], ["Si", "2b", 0.75, 0.25, 0.5], ["Si", "2c", 0.25, 0.25, 0.8663]], "relaxed_in": "r²SCAN", "starting_structure": "a calculated one from the Materials Project"}, "ground_state": {"method": "r²SCAN", "program": "dft", "energy_above_hull_meV_per_atom": 0, "magnetic_order": "none"}, "notes_on_the_results": {"notes": ["In 10²¹ V/m², Vzz comes out as −7.56 (asymmetry 0.00) at Pt1 and +1.22 (asymmetry 0.00) at Pt2. That isn't given as a value, since it's what is left of large parts that cancel, on which our codes have disagreed.", "By Löwdin's projections, Si1's p orbital along the axis of Vzz holds 1.10 electrons, and the two across it 0.94 each on average; Si2's p orbital along the axis of Vzz holds 1.00 electrons, and the two across it 1.03 each on average. These counts move charge from anions to cations, so they compare only between sites with like neighbours, and to about 0.03 electron. So small an imbalance says little about the gradient.", "At Y, a coarser mesh of k-points may change the gradient by up to a quarter, or by 0.04 × 10²¹ V/m² where it is small."]}, "run_times": {"this_property": ["r²SCAN single point with electric field gradients, 2 runs (10 atoms): 7 s (1,152 k-points) and 9 s (2,352 k-points) on 16 vCPUs.", "r²SCAN single point (10 atoms, 576 k-points): 11 s on 4 vCPUs (AMD EPYC).", "Together these used 5.0 vCPU-minutes."]}}